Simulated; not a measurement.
{"material": "amorphous Si₈₀B₂₀ oxide", "family": "silicate glasses and oxynitrides", "design": {"base": "Si", "second": "B", "second_percent": 20, "third": null, "third_percent": 0, "fourth": null, "fourth_percent": 0, "nitrogen": 0}, "nominal_atomic_percent": {"B": 6.9, "O": 65.52, "Si": 27.59}, "method": "One cell of this glass, which learned potentials quenched from the melt and DFT then relaxed. One cell's values scatter about the glass's. Springs kept the hot anions from pairing. So fast a quench leaves more disorder than a real glass has, and the composition may really crystallise or unmix. VASP then calculated the cells in r²SCAN+rVV10 at one k-point, without spin. A learned potential proposes how the ions follow a strain or a field, and directions in which it slides are pinned. That can leave one cell's modulus a fifth too high. The moduli are Voigt's averages, an upper bound. Neighbours are counted within 1.32 times the cation's usual distance to its three nearest anions, and their means are over the cations. The mean bond length averages each kind of bond's median. The formation energy is from the elements' crystals and molecules, with no correction. The electrons' responses are plain r²SCAN's. The spectrum is of independent electrons on a finer mesh, with the empty bands raised by HSE06's shift. Tauc's line is fitted where α is 30,000 to 200,000 per cm, and no gap is given where it ends well below the cells' lowest transitions. The index is at 633 nm, from ε∞ in a finite field, with that spectrum's dispersion.", "check_against_measurements": {"summary": "Against measurements on dense films and bulk glasses of oxides and oxynitrides, this method's mean error, and its root-mean-square error in a change, were: density 1% low and 5% (45 cases); Young's modulus 18% low and 21% (29 cases); index 1% high and 3% (34 cases); dielectric constant κ 3% low and 37% (76 cases); Tauc gap 13% low and 23% (31 cases, and 1 with no value). Over amorphous materials of all sorts, they were 1% high and 2% for 50 bond lengths, and 1% high and 13% for 53 coordination numbers. No formation energy or thermal conductivity was compared.", "properties": {"density": {"bar": "met", "least_change_taken_as_resolved": "12%"}, "Young's modulus": {"bar": "missed, with an error in a change of 21% (23% among films), against a bar of 11% and 64% for predicting no change", "least_change_taken_as_resolved": "26%"}, "refractive index": {"bar": "missed, with an error in a change of 4.1% among films, against a bar of 3.5% and 19% for predicting no change", "least_change_taken_as_resolved": "7%"}, "dielectric constant κ": {"bar": "missed, with an error in a change of 37% (45% among films), against a bar of 15% and 90% for predicting no change", "least_change_taken_as_resolved": "45%"}, "Tauc gap": {"bar": "missed, with an error in a change of 23%, against a bar of 9% and 39% for predicting no change", "least_change_taken_as_resolved": "26%"}, "mean bond length": {"bar": "missed, with an error in a change of 2.7% among films, against a bar of 2% and 22% for predicting no change", "least_change_taken_as_resolved": "4%"}, "mean coordination number": {"bar": "missed, with an error in a change of 13% (15% among films), against a bar of 10% and 69% for predicting no change", "least_change_taken_as_resolved": "17%"}}}, "atoms_in_the_cell": {"B": 8, "O": 66, "Si": 27}, "density_g_per_cm3": 2.184, "youngs_modulus_gpa": 52.048, "mean_coordination": 3.771, "mean_bond_length_angstrom": 1.576, "formation_energy_ev_per_atom": -2.876, "static_dielectric_constant": 3.674, "refractive_index": 1.468, "tauc_gap_ev": 8.342, "bulk_modulus_gpa": 31.574, "shear_modulus_gpa": 21.24, "electronic_dielectric_constant": 2.133, "hse06_gap_between_levels_at_gamma_ev": 7.409, "failures": [], "structure_from_the_learned_potential": {"cubic_cell_side_angstrom": 11.283, "positions_angstrom": {"B": [[6.714, 5.919, 0.49], [4.628, 4.904, 6.733], [6.788, 2.046, 9.366], [1.002, 3.069, 9.711], [4.992, 10.558, 0.115], [10.728, 7.046, 1.747], [3.778, 8.775, 5.806], [8.495, 0.583, 8.611]], "O": [[0.819, 1.945, 8.938], [5.373, 11.236, 7.016], [7.127, 7.214, 0.389], [10.369, 5.51, 9.643], [6.229, 2.136, 8.125], [1.614, 4.161, 9.148], [11.049, 9.958, 0.783], [7.945, 0.348, 7.378], [2.926, 11.263, 8.235], [8.393, 9.574, 0.075], [3.206, 8.834, 9.347], [3.483, 4.309, 7.193], [4.973, 8.349, 6.307], [7.041, 6.675, 6.371], [7.756, 1.105, 9.642], [9.798, 3.087, 8.631], [0.94, 0.986, 1.153], [0.486, 3.134, 10.966], [1.686, 7.904, 7.457], [4.769, 11.103, 1.353], [10.28, 8.099, 10.263], [4.69, 5.746, 5.644], [2.962, 7.894, 5.15], [1.93, 2.739, 4.426], [9.889, 6.627, 5.141], [1.16, 6.081, 5.643], [0.656, 3.408, 2.205], [6.184, 3.658, 3.603], [9.669, 11.096, 5.164], [4.599, 9.682, 3.453], [5.767, 4.691, 7.467], [6.612, 1.81, 5.528], [10.988, 4.293, 4.511], [6.034, 7.601, 4.11], [1.164, 0.256, 5.118], [8.52, 2.548, 3.844], [1.288, 7.061, 9.929], [6.447, 2.921, 10.323], [8.671, 0.149, 2.759], [7.147, 10.09, 4.474], [9.837, 2.114, 1.367], [9.666, 7.859, 1.462], [10.821, 1.677, 6.61], [11.225, 7.104, 3.008], [3.398, 1.321, 6.012], [2.348, 10.133, 1.777], [7.727, 4.185, 5.753], [7.11, 5.067, 1.513], [4.307, 11.065, 10.34], [11.277, 6.305, 0.738], [7.301, 2.301, 1.668], [5.877, 5.464, 10.79], [10.872, 1.779, 3.934], [9.408, 8.966, 3.83], [1.712, 10.636, 10.512], [8.235, 5.148, 8.193], [5.05, 3.554, 1.084], [6.882, 9.093, 2.174], [0.37, 8.539, 5.196], [4.005, 3.861, 9.858], [10.601, 4.962, 7.059], [5.814, 9.505, 11.143], [3.36, 6.237, 8.8], [9.854, 0.478, 8.766], [3.252, 0.651, 3.448], [3.303, 10.012, 6.024]], "Si": [[7.247, 3.057, 4.695], [8.703, 10.416, 4.043], [3.71, 10.703, 2.519], [9.868, 8.961, 0.288], [2.388, 7.526, 8.868], [11.102, 6.701, 10.439], [8.644, 1.748, 2.411], [6.14, 9.136, 3.582], [5.676, 7.06, 5.591], [0.496, 3.121, 3.775], [6.41, 3.632, 1.984], [3.773, 0.013, 6.87], [6.537, 1.053, 6.953], [1.194, 10.73, 0.756], [7.058, 8.805, 0.616], [10.673, 1.768, 8.211], [2.433, 1.226, 4.723], [10.921, 0.819, 5.241], [10.493, 7.87, 4.268], [0.126, 2.384, 1.069], [5.295, 3.942, 10.793], [9.767, 4.689, 8.397], [10.949, 5.468, 5.587], [3.023, 10.427, 9.602], [1.542, 7.628, 5.865], [7.23, 5.171, 6.947], [3.11, 4.626, 8.747]]}}, "structure_relaxed_by_dft": {"cubic_cell_side_angstrom": 11.306, "positions_angstrom": {"B": [[6.729, 5.934, 0.494], [4.63, 4.912, 6.752], [6.808, 2.05, 9.392], [1.004, 3.068, 9.735], [5.002, 10.585, 0.122], [10.756, 7.059, 1.749], [3.786, 8.802, 5.811], [8.516, 0.583, 8.636]], "O": [[0.827, 1.945, 8.951], [5.381, 11.275, 7.046], [7.135, 7.234, 0.397], [10.39, 5.523, 9.653], [6.266, 2.149, 8.139], [1.619, 4.163, 9.176], [11.078, 9.968, 0.795], [7.964, 0.352, 7.399], [2.93, 11.278, 8.251], [8.415, 9.593, 0.081], [3.206, 8.85, 9.37], [3.484, 4.31, 7.214], [4.981, 8.366, 6.316], [7.05, 6.676, 6.388], [7.774, 1.104, 9.67], [9.835, 3.094, 8.637], [0.936, 0.986, 1.157], [0.468, 3.125, 10.983], [1.701, 7.937, 7.462], [4.767, 11.139, 1.358], [10.3, 8.115, 10.293], [4.69, 5.769, 5.671], [2.962, 7.925, 5.153], [1.935, 2.741, 4.431], [9.912, 6.641, 5.142], [1.157, 6.107, 5.664], [0.66, 3.409, 2.209], [6.197, 3.658, 3.614], [9.686, 11.129, 5.165], [4.617, 9.699, 3.452], [5.775, 4.69, 7.479], [6.635, 1.805, 5.537], [11.024, 4.306, 4.52], [6.049, 7.621, 4.127], [1.164, 0.256, 5.12], [8.539, 2.554, 3.851], [1.28, 7.078, 9.928], [6.449, 2.917, 10.352], [8.679, 0.152, 2.764], [7.167, 10.106, 4.486], [9.858, 2.122, 1.381], [9.688, 7.873, 1.466], [10.848, 1.672, 6.624], [11.25, 7.125, 3.013], [3.396, 1.327, 6.031], [2.352, 10.159, 1.785], [7.741, 4.182, 5.77], [7.116, 5.083, 1.526], [4.308, 11.076, 10.365], [11.303, 6.324, 0.731], [7.314, 2.313, 1.673], [5.907, 5.466, 10.807], [10.894, 1.791, 3.946], [9.437, 8.995, 3.828], [1.716, 10.652, 10.54], [8.25, 5.138, 8.205], [5.06, 3.565, 1.088], [6.908, 9.109, 2.184], [0.368, 8.56, 5.203], [4.014, 3.884, 9.884], [10.612, 4.976, 7.065], [5.836, 9.539, 11.182], [3.354, 6.248, 8.805], [9.882, 0.484, 8.79], [3.264, 0.646, 3.466], [3.325, 10.047, 6.026]], "Si": [[7.263, 3.058, 4.704], [8.722, 10.439, 4.048], [3.719, 10.725, 2.528], [9.889, 8.979, 0.296], [2.39, 7.545, 8.877], [11.124, 6.714, 10.452], [8.658, 1.755, 2.415], [6.158, 9.154, 3.588], [5.688, 7.075, 5.606], [0.502, 3.13, 3.783], [6.42, 3.645, 1.992], [3.781, 0.018, 6.888], [6.557, 1.059, 6.968], [1.197, 10.752, 0.762], [7.078, 8.824, 0.621], [10.703, 1.767, 8.226], [2.439, 1.227, 4.734], [10.945, 0.822, 5.249], [10.514, 7.891, 4.273], [0.125, 2.387, 1.072], [5.308, 3.95, 10.817], [9.788, 4.697, 8.409], [10.973, 5.483, 5.596], [3.025, 10.446, 9.622], [1.545, 7.655, 5.872], [7.239, 5.17, 6.962], [3.111, 4.634, 8.769]]}}, "run_times": ["melt and quench on the learned potential PET-MAD-S 1.6 (with VASP's single points, to correct its pressure), 6 runs (96 to 104 atoms): 5,919 to 7,232 s each on 4 vCPUs (AMD EPYC).", "r²SCAN+rVV10 relaxation in VASP, 6 runs (96 to 104 atoms): 268 to 739 s each on 16 vCPUs (AMD EPYC, Intel Xeon).", "r²SCAN response to a field in VASP, 4 runs (96 to 104 atoms): 901 to 1,893 s each on 16 vCPUs (AMD EPYC).", "r²SCAN+rVV10 force constants in VASP, 4 runs (96 to 104 atoms): 588 to 1,192 s each on 16 vCPUs (AMD EPYC).", "r²SCAN+rVV10 elastic constants in VASP, 6 runs (96 to 104 atoms): 375 to 1,231 s each on 16 vCPUs (AMD EPYC).", "HSE06 levels in VASP, 4 runs (96 to 104 atoms): 109 to 190 s each on 16 vCPUs (AMD EPYC).", "r²SCAN optical spectrum in VASP, 4 runs (96 to 104 atoms): 371 to 761 s each on 16 vCPUs (AMD EPYC).", "r²SCAN response to a field in VASP (again, by damped steps, as the Born charges had missed their sum rule), 2 runs (99 to 104 atoms): 1,239 to 1,521 s each on 16 vCPUs (AMD EPYC, Intel Xeon)."]}